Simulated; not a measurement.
{"formula": "Ni5Zn2Al", "space_group": "I4/mmm", "property": "surface energy and work function", "of": {"face": "(0 0 1)", "termination": "half a plane of Zn, with 2 Ni at 1.63 Å beneath it as cut"}, "method": {"name": "r²SCAN on a slab", "program": "dft", "known_error": "In our r²SCAN tests, work functions were 0.2 eV too low on average and up to 0.7 (37 faces of 16 crystals), and five elements' mean surface energies within 21% of measurement; compounds' are untested."}, "notes": ["The slab has no spin, so any moment that Ni would take up at the face is left out.", "The surface stress is rough: in our test on one face of a metal, it went from 0.8 to 1.9 N/m with the mesh and the thickness.", "The cut leaves half of one plane on each side, and a face that ends in a whole plane can have very different values.", "The cut breaks 57.3 Ni–Zn (2.47 to 2.49 Å) and 14.3 Zn–Zn (2.64 Å) bonds per nm², for the two new faces together.", "The slab is bare and stoichiometric. A learned potential (PET-OMat) chose its cut and starting positions, from which r²SCAN relaxed it. A reconstruction may have been missed, and no other thickness was tried."], "structure": {"cell": {"a": 3.738, "c": 12.897}, "sites": [["Ni", "2a", 0, 0, 0], ["Ni", "8g", 0, 0.5, 0.1234], ["Zn", "4e", 0, 0, 0.2491], ["Al", "2b", 0, 0, 0.5]], "relaxed_in": "r²SCAN", "starting_structure": "a calculated one from the Alexandria database", "slab": {"atoms": 32, "thickness_A": 12.9, "surface_cell": {"a": 5.29, "b": 5.29, "gamma": 90.0}}}, "values": {"surface_energy_J_per_m2": 2.09, "work_function_eV": 4.22, "tensile_surface_stress_averaged_over_directions_N_per_m": 2.1, "outer_atoms_move_out_from_slab_middle_A": {"Zn": {"least": -0.28, "greatest": -0.14}}}, "ground_state": {"method": "r²SCAN", "program": "dft", "energy_above_hull_meV_per_atom": 30, "magnetic_order": "none"}, "notes_on_the_results": {"notes": ["Another cut of this face gives 2.11 J/m², as the mean of its two sides."]}, "run_times": {"this_property": ["The learned potential PET-OMat, first guess at the structure, which DFT may not use (8 atoms): 11 s on 4 vCPUs (AMD EPYC).", "The learned potential PET-OMat, screening and relaxations of candidate slabs, 3 runs (at most 112 atoms): from 29 s (1 face) to 2.0 min (14 faces) on 16 vCPUs (Intel Xeon), summing to 3.1 min.", "r²SCAN relaxation in a fixed cell, 6 runs (cell with vacuum): from 12 s (16 atoms, 100 k-points, 4 steps) to 2.4 min (48 atoms, 30 k-points, 4 steps) on 16 vCPUs, summing to 7.0 min.", "r²SCAN single point, 8 runs: from 22 s (16 atoms, 11×11×11 k-mesh) to 2.9 min (24 atoms, 120 k-points, cell with vacuum) on 16 vCPUs, summing to 11 min.", "r²SCAN single point, 3 runs: from 51 s (16 atoms, 225 k-points, cell with vacuum) to 1.9 min (8 atoms, 2,280 k-points) on 4 vCPUs (Intel Xeon), summing to 3.8 min.", "Together these used 5.9 vCPU-hours.", "These runs were for 6 cuts of its faces together."]}}